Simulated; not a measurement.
{"formula": "Rb2InP", "space_group": "Amm2", "property": "Bader charges", "method": {"name": "r²SCAN+rVV10, with Bader's analysis of the density", "program": "our DFT code", "known_error": "In our tests on over 100 crystals, our DFT code's and VASP's mean charges of an element differed by 0.01 e in the median, and by about 0.3 e at most, in perchlorates, where our DFT code's match a calculation with all the electrons."}, "notes": ["A Bader charge is not an oxidation state: in a salt it's usually smaller, and in an alloy it also counts how the atoms share the space.", "Our own script averages the atoms' charges, and gives any maximum of the density on a bond between two like atoms of a non-metal or metalloid to those atoms."], "caution": "The crystal's structure or ground state is in some doubt; see the notes after the results.", "structure": {"cell": {"a": 4.156, "b": 5.397, "c": 13.203}, "sites": [["Rb", "2a", 0, 0, 0], ["Rb", "2b", 0.5, 0, 0.3065], ["In", "2a", 0, 0, 0.6934], ["P", "2b", 0.5, 0, 0.5745]], "relaxed_in": "r²SCAN+rVV10", "starting_structure": "a calculated one from the Alexandria database"}, "values": {"mean_charges_e": {"Rb": 0.71, "In": -0.06, "P": -1.36}, "mean_basin_volumes_Å3": {"Rb": 32.4, "In": 41.1, "P": 42.1}}, "ground_state": {"method": "r²SCAN+rVV10", "program": "our DFT code", "energy_above_hull_meV_per_atom": 64, "magnetic_order": "none"}, "notes_on_the_results": {"notes": ["The remaining notes are on the crystal's structure and ground state.", "In r²SCAN+rVV10, a gap as narrow as this crystal's is often half the real one, or less."]}, "run_times": {"this_property": ["Our DFT code, r²SCAN+rVV10 single point with Bader charges (4 atoms, 240 k-points): 16 s on 4 vCPUs (Intel Xeon)."]}}